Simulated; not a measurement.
{"formula": "TlPO4", "space_group": "Cmcm", "property": "Bader charges", "method": {"name": "r²SCAN, with Bader's analysis of the density", "program": "our DFT code", "known_error": "In our tests on over 100 crystals, our DFT code's and VASP's mean charges of an element differed by 0.01 e in the median, and by about 0.3 e at most, in perchlorates, where our DFT code's match a calculation with all the electrons."}, "notes": ["A Bader charge is not an oxidation state: in a salt it's usually smaller, and in an alloy it also counts how the atoms share the space.", "Our own script averages the atoms' charges, and gives any maximum of the density on a bond between two like atoms of a non-metal or metalloid to those atoms.", "The values leave out spin–orbit coupling.", "The remaining notes are on the crystal's structure and ground state.", "The gap in r²SCAN is typically 20 to 30% too narrow, by our tests."], "structure": {"cell": {"a": 5.441, "b": 8.097, "c": 7.151}, "sites": [["Tl", "4a", 0, 0, 0], ["P", "4c", 0, 0.3546, 0.25], ["O", "8f", 0, 0.2577, 0.0673], ["O", "8g", 0.2335, 0.467, 0.25]], "relaxed_in": "r²SCAN", "starting_structure": "a measured one from the Crystallography Open Database"}, "values": {"mean_charges_e": {"Tl": 1.84, "P": 3.87, "O": -1.43}, "mean_basin_volumes_Å3": {"Tl": 15.2, "P": 2.9, "O": 15.1}}, "ground_state": {"method": "r²SCAN", "program": "our DFT code", "energy_above_hull_meV_per_atom": 0, "magnetic_order": "none"}, "run_times": {"this_property": ["Our DFT code, r²SCAN single point with Bader charges (12 atoms, 240 k-points): 22 s on 4 vCPUs (AMD EPYC)."]}}